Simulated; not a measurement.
{"material": "amorphous In₆Se₉₄", "nominal_atomic_percent": {"In": 6.0, "Se": 94.0}, "how_its_cells_were_made": "A learned potential (a NEP) cooled 6 melts of about 100 atoms (starting temperature 1200 K) at 0.7 K/ps, under 0.3 GPa, and another, PET-MAD, annealed them. VASP, in r²SCAN+rVV10 without spin, then relaxed each glass's atoms and volume at 0 K. The melts were cooled under a load, which was chosen to bring six trial glasses near their measured densities. So fast a quench leaves more disorder than a real glass has, and the composition may really crystallise or unmix.", "cell": "Number 5 of 6. One cell's values scatter about the glass's.", "atoms_in_the_cell": {"In": 6, "Se": 94}, "structure": {"method": "A learned potential's quench, last relaxed in r²SCAN+rVV10 by our DFT code.", "cubic_cell_side_angstrom": 14.481, "positions_angstrom": {"In": [[12.7, 4.17, 7.18], [0.03, 5.66, 10.4], [11.61, 1.13, 5.47], [0.37, 0.61, 7.44], [2.02, 10.15, 12.05], [9.89, 5.2, 5.2]], "Se": [[2.89, 13.82, 3.67], [1.63, 6.08, 13.93], [11.72, 0.63, 13.41], [13.96, 8.5, 14.1], [2.4, 9.05, 7.21], [0.26, 8.11, 7.71], [3.67, 13.43, 7.57], [9.09, 6.59, 0.61], [2.81, 0.83, 6.43], [10.67, 7.59, 1.94], [9.44, 11.28, 12.05], [11.88, 14.42, 7.84], [4.88, 8.23, 0.42], [4.71, 2.66, 1.65], [12.55, 12.19, 7.54], [2.44, 5.05, 3.14], [6.53, 2.74, 8.45], [6.97, 13.77, 6.79], [10.65, 2.7, 1.69], [4.91, 3.55, 12.95], [7.68, 12.3, 13.23], [12.27, 9.7, 10.35], [9.5, 12.37, 9.99], [7.58, 3.12, 3.41], [3.25, 6.65, 12.35], [9.86, 7.29, 6.85], [13.84, 11.2, 11.02], [5.08, 12.4, 6.05], [0.77, 5.78, 7.88], [9.17, 7.59, 12.87], [6.79, 14.19, 2.97], [8.18, 10.92, 8.56], [12.58, 7.44, 11.44], [4.59, 4.95, 2.35], [5.78, 9.93, 3.71], [9.22, 1.15, 10.51], [11.78, 6.72, 8.09], [5.81, 2.96, 6.24], [8.31, 2.99, 1.2], [12.73, 10.48, 4.74], [10.18, 3.06, 6.66], [12.41, 5.91, 4.83], [0.57, 14.25, 11.95], [7.06, 8.24, 6.48], [2.75, 11.98, 10.35], [5.11, 8.14, 5.03], [6.79, 6.48, 7.98], [6.3, 9.39, 11.63], [9.57, 3.46, 10.29], [11.92, 14.25, 3.28], [11.96, 3.76, 0.12], [4.33, 4.83, 6.36], [4.81, 1.74, 9.73], [4.74, 12.62, 11.39], [1.13, 0.58, 2.84], [8.65, 14.15, 14.31], [4.79, 10.08, 13.37], [5.4, 13.95, 1.09], [9.51, 10.98, 6.71], [14.05, 13.46, 3.8], [13.88, 1.49, 13.06], [0.41, 4.48, 12.69], [1.91, 7.82, 10.76], [7.75, 5.44, 3.87], [3.95, 14.43, 12.79], [4.0, 3.67, 10.83], [0.42, 12.45, 7.8], [1.26, 9.89, 0.03], [13.14, 5.55, 1.25], [3.77, 12.43, 1.87], [13.51, 9.34, 2.75], [0.75, 2.43, 9.34], [4.75, 7.04, 9.09], [9.5, 9.05, 3.51], [2.47, 3.93, 5.28], [12.03, 10.06, 14.03], [5.11, 9.28, 9.62], [2.03, 13.45, 13.67], [13.07, 11.92, 13.28], [10.78, 11.03, 3.54], [8.76, 13.1, 5.57], [2.56, 9.14, 3.48], [6.69, 8.87, 1.79], [13.94, 2.4, 5.65], [8.52, 4.02, 12.38], [11.3, 0.23, 11.11], [7.51, 6.09, 12.1], [13.05, 3.3, 9.71], [13.52, 4.46, 3.3], [1.96, 10.44, 5.39], [10.68, 6.7, 10.29], [8.86, 13.42, 2.04], [0.61, 7.79, 3.4], [3.19, 2.62, 14.38]]}}, "density": {"method": "The volume that VASP's r²SCAN+rVV10 gave after the learned potential's quench.", "known_error": "It was about 4% under the measured density in 32 chalcogenide glasses and films.", "g_per_cm3": 4.44}, "thermal_conductivity": {"method": "Calculated by the harmonic theory of Allen and Feldman, in r²SCAN+rVV10 without spin, by our plane-wave PAW DFT code. That relaxed the cell's atoms again at its volume, to 0.003 eV/Å, and found its force constants by perturbation theory, at 300 eV and Γ. They were interpolated to 4×4×4 wavevectors, with the long-ranged forces of the Born charges. A mode's diffusivity sums its couplings to the others by the heat flux, and we gave that sum's delta function a Gaussian's standard deviation of 0.34 meV, which is four spacings of the lower half of the modes. The modes have Bose–Einstein statistics, and the structure is frozen at every temperature. Anharmonicity, the long free paths of sound waves, any electrons' heat and a film's interfaces are left out.", "known_error": "It usually reads low, and it failed its check on changes. For about 35 chalcogenide glasses and films at room temperature, it gave a median of about 0.75 of the measured value, and 0.6 to 1.15 for eight in ten. Most bulk selenides read about 0.7, as did Ge₂Sb₂Te₅, the best-measured film, while one laboratory's films and two Te-rich glasses mostly read high. It followed the changes among bulk Ge–Ga–Se glasses, but among like tellurides it did worse than assuming none. Other temperatures are unchecked, and many such glasses soften or crystallise below 600 K.", "at_300_k_w_per_m_k": 0.14, "along_x_y_and_z_at_300_k_w_per_m_k": [0.145, 0.12, 0.156], "by_temperature_w_per_m_k": {"100 K": 0.131, "150 K": 0.136, "200 K": 0.139, "250 K": 0.14, "300 K": 0.14, "400 K": 0.141, "500 K": 0.141, "600 K": 0.142}}, "dielectric_response": {"method": "Perturbation theory in r²SCAN+rVV10 by our DFT code, on one shifted k-point, with the ions' part from the harmonic modes at Γ. One soft mode can dominate that part in a cell.", "known_error": "These weren't checked against measurements, and defect levels in a quenched cell's gap can inflate them. In 99 chalcogenide cells the electronic constant was a median 6% above that of a method in VASP, and the static one 9%.", "electronic_dielectric_constant": 8.18, "static_dielectric_constant": 11.3, "mean_born_charges_e": {"In": 2.95, "Se": -0.19}}, "run_times": ["r²SCAN+rVV10 relaxation, perturbation theory with a field and Allen–Feldman sums in our DFT code (100 atoms): 1,117 s on 16 vCPUs (AMD EPYC)."]}